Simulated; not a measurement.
{"formula": "Pd4Pt4Au", "space_group": "I4/mmm", "property": "relaxed structure and formation energy", "method": {"name": "r²SCAN", "program": "dft", "known_error": "On alloys and other crystals with few anions or none in our tests, it missed measured formation enthalpies by 0.05 eV per atom and volumes by 1.5% on average. Its competing phases and elements may have used any of our builds. Put on one zero, their energies agreed within 0.13 meV per atom in nine of ten, but about one magnetic run in fifty ended in another state."}, "notes": ["A learned potential took the relaxation's first steps, and DFT finished it. No distortion of lower symmetry was looked for, except any that an order of spins or orbitals brings, so the crystal may be unstable against one.", "The values with spin–orbit coupling rest on a further run, with no atom moved and the spins started along c. All the others leave it out.", "The hull is built from a list of measured and predicted phases of these elements, in the same method. Most of those were relaxed by a learned potential and then loosely by DFT, which in a few left the potential's cell as it was.", "In our tests the cohesive energies of 22 transition metals missed by 0.4 eV per atom on average, and a compound carries its elements' errors in proportion.", "The states at the Fermi level are averaged over about 0.1 eV.", "The formation energy is relative to fcc Pd (ferromagnetic in r²SCAN, unlike the real metal; the moments lower that metal by about 10 meV per Pd atom), fcc Pt and fcc Au.", "Our list of phases has no other structure of this formula, so none was compared."], "caution": "Some of these results are doubtful; see the notes after them.", "values": {"formation_energy_eV_per_atom": 0.003, "energy_above_hull_meV_per_atom": 57, "cohesive_energy_eV_per_atom": 4.72, "band_gap_eV": 0.0, "states_at_fermi_level_per_eV_per_atom": 1.39, "unenhanced_sommerfeld_coefficient_mJ_per_K2_per_mol_of_atoms": 3.27, "density_g_per_cm3": 16.85, "volume_Å3_per_atom": 15.37, "magnetic_order": "ferromagnetic", "kind_of_order_is_decided_in_this_method": false, "net_moment_μB_per_formula_unit": 2.86, "formation_energy_with_spin_orbit_eV_per_atom": -0.006, "band_gap_with_spin_orbit_eV": 0.0, "dimensions_of_bonding": 3, "is_polar": false, "nearest_neighbours_Å": {"Pt–Pt": 2.75, "Pd–Pt": 2.76, "Pd–Au": 2.79}, "neighbours": {"Pd": "6 Pt (2 at 2.76 and 4 at 2.80 Å), 5 Pd (1 at 2.77 and 4 at 2.79 Å) and 1 Au at 2.79 Å [cuboctahedron]", "Pt": "4 Pt (2 at 2.75 and 2 at 2.82 Å), 6 Pd (2 at 2.76 and 4 at 2.80 Å) and 2 Au at 2.81 Å [cuboctahedron]", "Au": "4 Pd at 2.79 Å and 8 Pt at 2.81 Å [cuboctahedron]"}, "shortest_distances_of_other_pairs_Å": {"Au–Au": 3.97}, "lowest_mixture_of_other_formulas": [{"formula": "Pd3Pt5", "space_group": "R-3m", "share_of_atoms": 0.444, "formation_energy_eV_per_atom": -0.036, "structure_is_from": "Alexandria"}, {"formula": "PdPt", "space_group": "R-3m", "share_of_atoms": 0.333, "formation_energy_eV_per_atom": -0.04, "structure_is_from": "the Materials Project"}, {"formula": "PdAu", "space_group": "I4_1/amd", "share_of_atoms": 0.222, "formation_energy_eV_per_atom": -0.111, "structure_is_from": "our own calculations"}], "energy_above_that_mixture_meV_per_atom": 57}, "structure": {"cell": {"a": 8.351, "c": 3.966}, "sites": [["Pd", "8i", 0.3344, 0, 0], ["Pt", "8h", 0.3309, 0.3309, 0], ["Au", "2a", 0, 0, 0]], "relaxed_in": "r²SCAN", "before_relaxation": {"source": "a calculated one from the Alexandria database", "space_group": "I4/mmm", "cell": {"a": 8.402, "c": 4.015}, "sites": [["Pd", "8i", 0.3344, 0, 0], ["Pt", "8h", 0.3312, 0.3312, 0], ["Au", "2a", 0, 0, 0]]}}, "notes_on_the_results": {"notes": ["The magnetic order is undecided, since the lowest states are too close to rank with confidence. DFT often gives a metal weak moments that the real one lacks, so this one's may not be real.", "Its states at the Fermi level have no value with spin–orbit coupling, since the ground state and the further runs with it and without it don't all have the same net moment, which may or may not be the coupling's doing.", "The moments vanish in a run with spin–orbit coupling, so the magnetic order that is given may exist only without it."]}, "run_times": {"relaxation_and_ground_state": ["The learned potential PET-MAD, first guess at the structure, which DFT may not use (9 atoms): 20 s on 4 vCPUs (AMD EPYC).", "r²SCAN single point, 18 runs (9 atoms): from 9 s (81 k-points, spin-polarised) to 56 s (320 k-points, spin-polarised, light settings) on 4 vCPUs, summing to 10 min.", "r²SCAN single point, 10 runs (spin-polarised, light settings): from 14 s (18 atoms, 160 k-points) to 26 s (9 atoms, 320 k-points) on 16 vCPUs (AMD EPYC), summing to 3.4 min.", "r²SCAN relaxation, 3 runs (9 atoms, 5 steps): from 9 s (320 k-points, spin-polarised) to 20 s (648 k-points, spin-polarised) on 16 vCPUs (AMD EPYC), summing to 43 s.", "r²SCAN single point, 5 runs (spin-polarised, light settings): from 36 s to 65 s (both of those: 18 atoms, 160 k-points) on 16 vCPUs (AMD EPYC), summing to 3.9 min.", "r²SCAN single point, 2 runs (9 atoms, 320 k-points, spin-polarised, light settings): 2.2 to 3.5 min each on 4 vCPUs (AMD EPYC).", "r²SCAN single point with band energies (9 atoms, 648 k-points, bands at 159 k-points, spin-polarised): 21 s on 16 vCPUs (AMD EPYC).", "r²SCAN single point with density of states, 2 runs (9 atoms, 192 k-points, 1,536-point k-mesh for the density of states, spin-polarised): 15 to 16 s each on 16 vCPUs (AMD EPYC).", "r²SCAN+SOC single point with density of states, 2 runs (9 atoms, 192 k-points, 1,536-point k-mesh for the density of states): 41 to 43 s each on 16 vCPUs (AMD EPYC).", "r²SCAN+SOC single point with density of states (9 atoms, 192 k-points, 1,536-point k-mesh for the density of states): 5.3 min on 16 vCPUs (AMD EPYC).", "Together these used 5.2 vCPU-hours."]}}